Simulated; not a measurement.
{"film": "phosphosilicate glass with one P to eight Si", "guest": "Os", "method": "Plane-wave PAW DFT in our DFT code, at Γ, in fixed periodic cells with one added atom of the guest. Many starts were proposed by a learned potential, and r²SCAN found every structure here, with a cutoff of 330 eV, coarse grids and a held total spin. Energies are single points at those structures, with a free spin and the program's search for lower electronic states, in r²SCAN, r²SCAN+rVV10 and PBEsol at 570 eV, and in HSE06 and DD-PBE0 at 510 eV. (The cutoffs are smooth, and the program's warnings quote their upper ends, 10% higher.) Another method may prefer another site, spin or path than r²SCAN's. DD-PBE0 is PBE0 with 1/ε∞ of exact exchange, here 0.46. A full shell with a wide gap was tested for a magnetic state only in r²SCAN. There is no spin–orbit coupling, and no thermal or zero-point term. A cell's highest filled and lowest empty Kohn–Sham levels are given where they lie at the guest, shifted for its images, which can put them outside the gap.", "cells": "The film is modelled by 5 periodic cells, with no surface, which were chosen from 12 for a low energy and a wide gap. Each was built from chosen groups, with no dangling bond, by Wooten, Winer and Weaire's bond switching on our own rough springs, at a chosen 2.2 g/cm³, so its chemistry is assumed, and a deposited film has more defects. The learned potential PET-MAD-S 1.6 then relaxed each, with or without a brief anneal, and kept whichever of 50 or more local disturbances lowered it, and r²SCAN+rVV10 relaxed it to zero stress. This record uses 3 of them.", "check_against_measurements": "We found no measured energy of solution or charge level to check these against. Ten ions' bonds in silica, two silicate glasses and As₂Se₃ were a mean of 3.7% from those in X-ray absorption, and mostly too long, which missed our mark of 3%. The measured ions have compensating charges nearby, which these lack, and six are in a glass of another composition.", "known_errors": "Cells scatter by a median 0.14 eV, and in 10 trials another seed's first search moved the stablest energy by a mean of 0.15 eV (each about 6% of a typical one), and at worst by 0.65 eV. In cells four times as large, 9 energies at charge +1 moved by a mean of 0.02 eV (about 1%), 16 at +2 by 0.10 eV (2%), and 10 at higher charges by 0.25 eV (5%), and at worst by 0.53 eV. About a tenth of charged sites have a potential that is centred away from the guest, and can be further off. VASP's r²SCAN, at the same structures, differed from 21 energies of solution by a mean of 0.04 eV (1.5%). A search twice as hard found a site over 0.1 eV lower for 16 of 81 charges, and ended that much higher for 3. Real films have rarer and deeper sites, and other defects, than a few small cells do, and their density may differ.", "film_alone": {"atoms_in_a_cell": {"Si": 32, "P": 4, "O": 74}, "density_g_per_cm3": 2.31, "r²SCAN_permittivity_at_Γ_as_a_median_of_three_cells": {"static": 4.0, "optical": 2.19}, "gap_at_Γ_eV": {"r²SCAN": 6.0, "r²SCAN+rVV10": 5.88, "PBEsol": 5.3, "HSE06": 7.1, "DD-PBE0": 10.04}}, "definitions": "An energy of solution is that of moving one atom from its own crystal (hcp Os, relaxed in each semilocal method on a dense mesh), or from the vacuum, to the lowest site found in a cell. Any electrons go to or from the middle of that method's gap. A real contact sets another Fermi level, and each eV higher adds the charge × 1 eV, so a negative energy needn't mean that the metal dissolves. A charge is the whole cell's, and needn't be the guest's oxidation state. Its images are corrected by Kumagai and Oba's scheme. Charges from −1 to +3 were tried. A learned potential relaxed over 100 starts in a cell, in its voids and its bonds, and at each charge r²SCAN relaxed the lowest few and some others. The guest replaces no atom, so a slow reaction with the film could end lower. A charge has values only if r²SCAN leaves no loose electron, hole or spin in the film in at least half of the cells, though the film's own bonds may take up or give a pair of electrons. A level under 0 or over the gap lies in a band. Two of the film's atoms count as bonded up to 0.33 Å over their covalent radii's sum, unless both are Si, Ge, B or P and they share two or more N, O or C neighbours. A bond is listed as broken or made only if their distance also changes by over 0.5 Å, and a metal's contacts with metals, Si or Ge aren't listed.", "stablest_charge_at_mid-gap": {"r²SCAN": "0", "r²SCAN+rVV10": "0", "PBEsol": "0", "HSE06": "0", "DD-PBE0": "+1"}, "its_mean_energy_of_solution_eV": {"from_its_crystal": {"r²SCAN": 5.27, "r²SCAN+rVV10": 5.34, "PBEsol": 5.75}, "from_the_free_atom": {"r²SCAN": -2.81, "r²SCAN+rVV10": -3.22, "PBEsol": -3.71, "HSE06": -2.18, "DD-PBE0": -1.97}}, "references'_moments_μB": {"the_free_atom": 4.0}, "mean_charge_levels_over_the_valence_edge_eV": {"r²SCAN": {"+3/+2": 0.17, "+2/+1": 1.26, "+1/0": 2.66, "0/−1": 3.8}, "r²SCAN+rVV10": {"+3/+2": 0.19, "+2/+1": 1.24, "+1/0": 2.67, "0/−1": 3.77}, "PBEsol": {"+3/+2": 0.09, "+2/+1": 0.49, "+1/0": 2.59, "0/−1": 3.21}, "HSE06": {"+3/+2": 0.97, "+2/+1": 2.25, "+1/0": 3.55, "0/−1": 4.79}, "DD-PBE0": {"+3/+2": 2.75, "+2/+1": 4.41, "+1/0": 5.28, "0/−1": 6.89}}, "methods_agree_on": {"the_stablest_charge": false, "the_sign_from_its_crystal": true, "the_sign_from_the_free_atom": true}, "by_charge": {"−1": {"mean_from_its_crystal_eV": {"r²SCAN": 6.07, "r²SCAN+rVV10": 6.17, "PBEsol": 6.31}, "mean_from_the_free_atom_eV": {"r²SCAN": -2.02, "r²SCAN+rVV10": -2.39, "PBEsol": -3.16, "HSE06": -0.94, "DD-PBE0": 0.16}, "r²SCAN_lowest_sites": {"cell 1": {"from_its_crystal_eV": 6.16, "charge_correction_in_that_eV": 0.41, "film's_bonds_changed": {"broken": {"P–O": 1}, "made": {"Si–P": 1}}, "neighbours_Å": "O 1.97, O 2.05, P 2.28, Si 2.35, O 2.38", "guest's_Bader_charge_e": 0.13, "cell's_moment_μB": 1.0, "guest's_Hirshfeld_moment_μB": 0.86, "highest_filled_level": {"over_the_film's_valence_edge_eV": 4.0, "share_on_the_guest": 0.81}, "lowest_empty_level": {"over_the_film's_valence_edge_eV": 5.55, "share_on_the_guest": 0.74}, "atoms_within_3.6_Å_of_the_guest_xyz": "O 1.34 0.98 1.06; O -0.78 -1.27 -1.40; P -1.11 0.11 1.99; Si -2.00 -1.21 0.17; O 1.61 0.32 -1.73; Si 2.70 0.20 1.38; O -2.52 -0.60 1.67; Si 0.23 -2.44 -1.90; O 2.94 -1.15 0.51; O 1.31 -2.86 -0.80; O -1.63 1.65 2.28; O -0.45 -0.36 3.23; O -1.90 -2.82 0.50; O -3.29 -0.92 -0.83; Si 2.40 -2.65 0.36"}, "cell 2": {"from_its_crystal_eV": 6.17, "charge_correction_in_that_eV": 0.37, "film's_bonds_changed": {"broken": {"P–O": 3}}, "neighbours_Å": "O 1.96, O 1.97, O 1.98, P 2.06", "guest's_Bader_charge_e": 0.94, "cell's_moment_μB": 1.0, "guest's_Hirshfeld_moment_μB": 0.83, "highest_filled_level": {"over_the_film's_valence_edge_eV": 3.55, "share_on_the_guest": 0.59}, "lowest_empty_level": {"over_the_film's_valence_edge_eV": 5.38, "share_on_the_guest": 0.68}, "atoms_within_3.6_Å_of_the_guest_xyz": "O -1.90 -0.47 0.13; O 1.83 -0.22 0.69; O 0.31 -1.70 -0.95; P -0.21 1.97 -0.56; Si -2.40 -1.71 0.98; Si 1.14 -1.76 -2.31; Si 2.36 0.34 2.07; O -1.17 -2.65 1.56; O -0.14 2.93 -1.69"}, "cell 3": {"from_its_crystal_eV": 5.89, "charge_correction_in_that_eV": 0.43, "film's_bonds_changed": {"broken": {"Si–O": 1, "P–O": 1}, "made": {"Si–O": 2}}, "neighbours_Å": "O 1.91, P 2.15, O 2.15, O 2.18, Si 2.36", "guest's_Bader_charge_e": 0.31, "cell's_moment_μB": 1.0, "guest's_Hirshfeld_moment_μB": 0.83, "highest_filled_level": {"over_the_film's_valence_edge_eV": 3.51, "share_on_the_guest": 0.61}, "lowest_empty_level": {"over_the_film's_valence_edge_eV": 5.46, "share_on_the_guest": 0.71}, "atoms_within_3.6_Å_of_the_guest_xyz": "O 0.51 -1.02 1.54; P 2.05 0.68 0.01; O -1.75 -1.26 0.08; O -1.03 1.37 -1.34; Si 0.44 2.22 -0.69; O 2.05 2.26 0.07; P -1.80 -2.27 1.18; O 2.85 0.33 -1.35; O 0.75 -0.14 -3.13; O 3.07 0.24 1.14; Si -2.49 2.05 -1.15; Si 0.87 -2.55 2.25; O -0.30 3.51 -0.06; O -0.59 -3.16 1.44"}}}, "0": {"mean_from_its_crystal_eV": {"r²SCAN": 5.27, "r²SCAN+rVV10": 5.34, "PBEsol": 5.75}, "mean_from_the_free_atom_eV": {"r²SCAN": -2.81, "r²SCAN+rVV10": -3.22, "PBEsol": -3.71, "HSE06": -2.18, "DD-PBE0": -1.71}, "r²SCAN_lowest_sites": {"cell 1": {"from_its_crystal_eV": 4.96, "film's_bonds_changed": {"broken": {"P–O": 1}}, "neighbours_Å": "O 2.04, O 2.06, P 2.14, O 2.63", "guest's_Bader_charge_e": 0.79, "cell's_moment_μB": 2.0, "guest's_Hirshfeld_moment_μB": 1.73, "highest_filled_level": {"over_the_film's_valence_edge_eV": 2.37, "share_on_the_guest": 0.63}, "lowest_empty_level": {"over_the_film's_valence_edge_eV": 4.05, "share_on_the_guest": 0.79}, "atoms_within_3.6_Å_of_the_guest_xyz": "O 1.79 -0.35 0.91; O -1.95 0.31 -0.62; P 0.28 -1.39 -1.60; O 0.09 -2.02 1.68; P 1.38 -1.36 1.98; P -2.43 -0.59 -1.73; O -1.32 -1.50 -2.32; O -0.20 2.95 0.94; O 0.29 -2.91 -1.09; O 2.23 2.22 0.23; O 1.21 -1.19 -2.72; O 1.25 -0.56 3.31"}, "cell 2": {"from_its_crystal_eV": 5.59, "film's_bonds_changed": {"broken": {"Si–O": 1, "P–O": 2}, "made": {"Si–O": 1}}, "neighbours_Å": "O 1.87, O 1.87, O 2.03, P 2.06", "guest's_Bader_charge_e": 1.27, "cell's_moment_μB": 0.0, "guest's_Hirshfeld_moment_μB": 0.02, "highest_filled_level": {"over_the_film's_valence_edge_eV": 1.68, "share_on_the_guest": 0.53}, "lowest_empty_level": {"over_the_film's_valence_edge_eV": 3.39, "share_on_the_guest": 0.64}, "atoms_within_3.6_Å_of_the_guest_xyz": "O 0.34 1.66 0.80; O -0.50 -1.81 0.03; O 1.56 -0.79 1.02; P -1.54 0.64 -1.21; Si 0.54 -3.07 0.13; Si -0.56 3.01 0.90; O -3.07 0.39 -1.01; O -1.54 1.52 -2.54; Si 2.36 -0.51 2.36; O 1.61 -2.92 -1.12"}, "cell 3": {"from_its_crystal_eV": 5.27, "film's_bonds_changed": {"broken": {"Si–O": 1}}, "neighbours_Å": "O 1.96, O 2.08, Si 2.24", "guest's_Bader_charge_e": 0.12, "cell's_moment_μB": 2.0, "guest's_Hirshfeld_moment_μB": 1.76, "highest_filled_level": {"over_the_film's_valence_edge_eV": 2.99, "share_on_the_guest": 0.7}, "lowest_empty_level": {"over_the_film's_valence_edge_eV": 4.21, "share_on_the_guest": 0.8}, "atoms_within_3.6_Å_of_the_guest_xyz": "O 1.16 1.49 0.54; O -1.14 -1.71 -0.30; Si 0.79 -0.57 -2.01; O -1.20 1.12 2.16; O -2.24 0.84 -2.03; P 2.69 1.59 0.43; O 1.65 -1.98 -1.87; O -2.03 2.46 0.00; O 3.19 0.20 -0.18; O -0.47 -0.93 -3.05; Si -2.45 1.89 1.46; O 1.69 0.43 -2.95; P -1.67 -3.08 -0.48"}}}, "+1": {"mean_from_its_crystal_eV": {"r²SCAN": 5.61, "r²SCAN+rVV10": 5.61, "PBEsol": 5.82}, "mean_from_the_free_atom_eV": {"r²SCAN": -2.47, "r²SCAN+rVV10": -2.96, "PBEsol": -3.65, "HSE06": -2.18, "DD-PBE0": -1.97}, "r²SCAN_lowest_sites": {"cell 1": {"from_its_crystal_eV": 5.66, "charge_correction_in_that_eV": 0.39, "film's_bonds_changed": {"broken": {"P–O": 1}}, "neighbours_Å": "O 2.03, O 2.05, O 2.06, P 2.21, O 2.49", "guest's_Bader_charge_e": 1.17, "cell's_moment_μB": 1.0, "guest's_Hirshfeld_moment_μB": 0.87, "highest_filled_level": {"over_the_film's_valence_edge_eV": 0.64, "share_on_the_guest": 0.65}, "lowest_empty_level": {"over_the_film's_valence_edge_eV": 1.95, "share_on_the_guest": 0.75}, "atoms_within_3.6_Å_of_the_guest_xyz": "O 1.78 0.01 0.99; O -1.82 0.29 -0.89; O 0.12 -1.68 1.18; P 0.39 -1.42 -1.65; O -0.04 2.45 0.43; P 1.48 -1.27 1.78; P -2.29 -0.69 -1.96; O -1.10 -1.55 -2.45; O 1.43 -1.08 -2.62; O 0.44 -2.92 -1.17; O 2.54 2.19 -0.01; O -2.32 2.04 1.58; Si -1.56 3.12 0.65; Si 1.41 3.29 0.27"}, "cell 2": {"from_its_crystal_eV": 5.69, "charge_correction_in_that_eV": 0.37, "film's_bonds_changed": {"broken": {"Si–O": 1, "P–O": 1}, "made": {"Si–O": 2}}, "neighbours_Å": "O 1.71, O 2.07, P 2.19, O 2.31", "guest's_Bader_charge_e": 1.07, "cell's_moment_μB": 1.0, "guest's_Hirshfeld_moment_μB": 0.49, "highest_filled_level": {"over_the_film's_valence_edge_eV": 1.54, "share_on_the_guest": 0.48}, "lowest_empty_level": {"over_the_film's_valence_edge_eV": 2.86, "share_on_the_guest": 0.62}, "atoms_within_3.6_Å_of_the_guest_xyz": "O -0.95 0.39 -1.36; O 1.17 -0.20 1.70; P -0.42 -2.12 0.30; O 0.86 2.02 0.70; Si 2.00 1.37 1.76; O 0.71 -2.66 1.34; O -1.83 -2.36 0.94; O 3.10 0.77 0.66; Si 1.53 -1.67 2.36; O -0.38 -3.26 -0.78; O -1.47 3.17 0.59; Si 0.10 3.48 0.69"}, "cell 3": {"from_its_crystal_eV": 5.48, "charge_correction_in_that_eV": 0.4, "film's_bonds_changed": {"broken": {"Si–O": 2}, "made": {"Si–O": 1}}, "neighbours_Å": "O 1.93, O 2.05, O 2.10, O 2.17, Si 2.27", "guest's_Bader_charge_e": 0.59, "cell's_moment_μB": 1.0, "guest's_Hirshfeld_moment_μB": 0.79, "highest_filled_level": {"over_the_film's_valence_edge_eV": 1.44, "share_on_the_guest": 0.65}, "lowest_empty_level": {"over_the_film's_valence_edge_eV": 2.73, "share_on_the_guest": 0.69}, "atoms_within_3.6_Å_of_the_guest_xyz": "O -1.60 0.63 -0.87; O -1.14 -0.66 1.57; O 1.59 -0.88 1.06; O 1.10 -0.11 -1.86; Si 0.94 2.03 0.43; P 2.68 0.16 1.14; Si -2.32 2.00 -0.44; O 2.25 1.60 1.46; Si 2.76 -0.42 -1.72; Si 0.20 -0.42 -3.27; O 1.65 2.74 -0.87; P -1.26 -1.83 2.50; O -0.85 -1.58 -2.83; O 3.35 0.24 -0.29; O 0.25 3.21 1.25; O -2.55 2.14 1.17"}}}, "+2": {"mean_from_its_crystal_eV": {"r²SCAN": 7.35, "r²SCAN+rVV10": 7.31, "PBEsol": 7.97}, "mean_from_the_free_atom_eV": {"r²SCAN": -0.74, "r²SCAN+rVV10": -1.26, "PBEsol": -1.49, "HSE06": -0.87, "DD-PBE0": -1.37}, "r²SCAN_lowest_sites": {"cell 1": {"from_its_crystal_eV": 7.71, "charge_correction_in_that_eV": 1.54, "film's_bonds_changed": {"broken": {"Si–O": 1}, "made": {"Si–O": 1}}, "neighbours_Å": "O 1.93, O 2.01", "guest's_Bader_charge_e": 1.26, "cell's_moment_μB": 4.0, "guest's_Hirshfeld_moment_μB": 3.35, "highest_filled_level": {"over_the_film's_valence_edge_eV": 0.22, "share_on_the_guest": 0.87}, "lowest_empty_level": {"over_the_film's_valence_edge_eV": 1.48, "share_on_the_guest": 0.73}, "atoms_within_3.6_Å_of_the_guest_xyz": "O -1.42 -0.66 1.12; O 1.19 1.17 -1.12; Si -2.56 0.52 0.97; O -1.66 1.88 1.31; O 2.35 0.23 1.64; O -0.88 -2.46 -1.80; O -3.17 0.41 -0.53; O 0.55 1.69 2.75; O -0.14 -3.24 0.57; P 1.04 2.33 -2.08; O 2.88 -1.74 0.02; O -0.43 -0.48 -3.51"}, "cell 2": {"from_its_crystal_eV": 7.53, "charge_correction_in_that_eV": 1.53, "film's_bonds_changed": {"broken": {"Si–O": 1, "P–O": 1}, "made": {"Si–O": 2}}, "neighbours_Å": "O 1.64, O 2.02, O 2.09, P 2.32", "guest's_Bader_charge_e": 1.44, "cell's_moment_μB": 0.0, "highest_filled_level": {"over_the_film's_valence_edge_eV": -0.95, "share_on_the_guest": 0.81}, "lowest_empty_level": {"over_the_film's_valence_edge_eV": 0.91, "share_on_the_guest": 0.6}, "atoms_within_3.6_Å_of_the_guest_xyz": "O -1.11 -0.07 -1.21; O 1.24 -0.38 1.55; O 0.90 1.77 0.67; P -0.24 -2.29 0.28; Si 2.16 1.23 1.71; O -1.62 -2.51 0.94; O 0.94 -2.81 1.19; O -1.38 2.95 0.49; Si 0.18 3.29 0.61; O 3.25 0.63 0.62; Si 1.71 -1.82 2.26; O -0.25 -3.25 -0.92"}, "cell 3": {"from_its_crystal_eV": 6.8, "charge_correction_in_that_eV": 1.3, "film's_bonds_changed": {"broken": {"Si–O": 1}, "made": {"Si–O": 1}}, "neighbours_Å": "O 1.89, O 2.03, O 2.68", "guest's_Bader_charge_e": 1.28, "cell's_moment_μB": 4.0, "guest's_Hirshfeld_moment_μB": 3.4, "highest_filled_level": {"over_the_film's_valence_edge_eV": 0.54, "share_on_the_guest": 0.9}, "lowest_empty_level": {"over_the_film's_valence_edge_eV": 1.9, "share_on_the_guest": 0.77}, "atoms_within_3.6_Å_of_the_guest_xyz": "O -0.04 -0.36 -1.86; O -0.10 0.19 2.02; O -0.79 -2.53 0.41; Si -1.13 -1.00 -2.86; P -0.24 -0.75 3.19; O -1.98 2.60 0.38; O 1.86 -2.73 0.49; O -2.98 -1.21 1.04; O 0.42 3.20 1.10; Si -2.00 -2.38 1.49; O -2.60 -0.87 -2.17"}}}, "+3": {"mean_from_its_crystal_eV": {"r²SCAN": 10.18, "r²SCAN+rVV10": 10.05, "PBEsol": 10.54}, "mean_from_the_free_atom_eV": {"r²SCAN": 2.1, "r²SCAN+rVV10": 1.49, "PBEsol": 1.08, "HSE06": 1.71, "DD-PBE0": 0.91}, "r²SCAN_lowest_sites": {"cell 1": {"from_its_crystal_eV": 10.4, "charge_correction_in_that_eV": 3.33, "film's_bonds_changed": {"broken": {"Si–O": 1}, "made": {"Si–O": 1}}, "neighbours_Å": "O 1.86, O 2.06, O 2.19, O 2.24", "guest's_Bader_charge_e": 1.73, "cell's_moment_μB": 3.0, "guest's_Hirshfeld_moment_μB": 2.39, "highest_filled_level": {"over_the_film's_valence_edge_eV": -1.5, "share_on_the_guest": 0.78}, "lowest_empty_level": {"over_the_film's_valence_edge_eV": -0.07, "share_on_the_guest": 0.69}, "atoms_within_3.6_Å_of_the_guest_xyz": "O -1.69 0.35 0.70; O 0.42 1.87 -0.77; O -0.58 -2.04 0.58; O 2.15 -0.64 -0.08; O -1.22 -1.67 -1.81; O 1.99 1.17 1.70; Si -1.34 -2.85 -0.71; Si 3.05 0.08 1.18; Si -2.90 1.50 0.72; Si -0.78 -2.51 2.18; P 0.39 2.92 -1.87; O 0.40 -1.85 2.99; Si 3.03 -1.38 -1.35"}, "cell 2": {"from_its_crystal_eV": 10.08, "charge_correction_in_that_eV": 2.96, "film's_bonds_changed": {"broken": {"Si–O": 1}, "made": {"Si–O": 2}}, "neighbours_Å": "O 1.88, O 2.01, O 2.14, O 2.21, O 2.49", "guest's_Bader_charge_e": 1.67, "cell's_moment_μB": 3.0, "guest's_Hirshfeld_moment_μB": 2.36, "highest_filled_level": {"over_the_film's_valence_edge_eV": -0.95, "share_on_the_guest": 0.79}, "lowest_empty_level": {"over_the_film's_valence_edge_eV": 0.52, "share_on_the_guest": 0.69}, "atoms_within_3.6_Å_of_the_guest_xyz": "O -1.37 1.28 0.11; O 0.91 0.84 1.58; O -0.67 -0.49 -1.97; O 1.34 -1.69 0.48; O -1.99 -1.47 -0.26; P 0.50 2.24 2.07; O 3.19 -0.10 -0.39; Si -2.21 1.90 1.38; O -0.82 -2.55 1.81; Si 0.78 -2.60 1.84; Si -2.34 -1.44 -1.86; Si 0.01 0.03 -3.39; Si 3.06 -1.48 0.40; O 0.64 3.27 0.92; O -0.99 2.21 2.47; Si -1.97 -2.80 0.72"}, "cell 3": {"from_its_crystal_eV": 10.07, "charge_correction_in_that_eV": 3.39, "film's_bonds_changed": {"broken": {"Si–O": 2}, "made": {"Si–O": 2}}, "neighbours_Å": "O 1.84, O 2.01, O 2.12, O 2.18", "guest's_Bader_charge_e": 1.69, "cell's_moment_μB": 3.0, "guest's_Hirshfeld_moment_μB": 2.36, "highest_filled_level": {"over_the_film's_valence_edge_eV": -1.46, "share_on_the_guest": 0.8}, "lowest_empty_level": {"over_the_film's_valence_edge_eV": -0.15, "share_on_the_guest": 0.7}, "atoms_within_3.6_Å_of_the_guest_xyz": "O -1.40 0.82 0.86; O 1.57 0.55 1.12; O 1.81 -0.83 -0.75; O -1.26 -0.30 -1.75; P 2.72 -0.13 0.38; O -0.12 -2.86 -0.01; Si -1.93 0.72 2.43; O -0.40 2.00 -2.47; Si -1.72 1.16 -2.50; Si -1.16 -1.82 -2.48; O 0.40 -2.18 -2.52; O -0.76 0.08 3.29; Si 1.87 -2.11 -1.90"}}}}, "doubts": ["Some of these results are doubtful; see the notes after them."], "notes_on_the_results": {"doubts": ["At charge −1, the cells' sites rank quite differently in PBEsol and DD-PBE0 than in r²SCAN, so the mean there is probably too high, and its levels unsure.", "At charge 0, the cells' sites rank quite differently in PBEsol and DD-PBE0 than in r²SCAN, so the mean there is probably too high, and its levels unsure.", "At charge +2, the cells' sites rank quite differently in PBEsol and DD-PBE0 than in r²SCAN, so the mean there is probably too high, and its levels unsure."]}, "run_times": ["the guest's starting places, by geometry alone, 3 runs: 11 to 13 s each on 4 vCPUs (AMD EPYC 9755).", "relaxations with a learned potential, and not DFT, 30 runs (111 atoms): 4 to 20 s each on one shared H100.", "relaxations at each charge, in r²SCAN at the searches' cutoff, in our DFT code, 3 runs (111 atoms): 360 to 413 s each on one H100.", "single points in r²SCAN, then r²SCAN+rVV10, then PBEsol, with the search for lower states, in our DFT code, 18 runs (110 to 111 atoms): 50 to 1,438 s each on 8 vCPUs (AMD EPYC, AMD EPYC 9755).", "single points in HSE06, then DD-PBE0, with the search for lower states, in our DFT code, 3 runs (110 atoms): 14 to 17 s each on one H200.", "relaxations at each charge, in r²SCAN at the searches' cutoff, in our DFT code (111 atoms): 2,487 s on 4 vCPUs (AMD EPYC 9755).", "single points in HSE06, then DD-PBE0, with the search for lower states, in our DFT code, 15 runs (111 atoms): 35 to 76 s each on one H100.", "relaxations of the film with the guest taken out, in r²SCAN at the searches' cutoff, in our DFT code, 3 runs (110 atoms): 436 to 964 s each on 4 vCPUs (AMD EPYC 9755).", "single points in r²SCAN, with the search for lower states, in our DFT code, 3 runs (110 atoms): 62 to 203 s each on 8 vCPUs (AMD EPYC 9755).", "the free atom in r²SCAN, in our DFT code (1 atoms): 30 s on 8 vCPUs (AMD EPYC).", "the free atom in r²SCAN+rVV10, in our DFT code (1 atoms): 38 s on 8 vCPUs (AMD EPYC).", "the free atom in PBEsol, in our DFT code (1 atoms): 22 s on 8 vCPUs (AMD EPYC).", "the free atom in HSE06, in our DFT code (1 atoms): 49 s on 8 vCPUs (AMD EPYC).", "the free atom in DD-PBE0, in our DFT code (1 atoms): 122 s on 8 vCPUs (AMD EPYC 9755).", "the guest's own crystal, relaxed in r²SCAN, in our DFT code (2 atoms): 19 s on 8 vCPUs (AMD EPYC).", "the guest's own crystal, relaxed in r²SCAN+rVV10, in our DFT code (2 atoms): 22 s on 8 vCPUs (AMD EPYC).", "the guest's own crystal, relaxed in PBEsol, in our DFT code (2 atoms): 13 s on 8 vCPUs (AMD EPYC)."]}